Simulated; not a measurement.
{"formula": "RhAs2", "space_group": "P2_1/c", "property": "vacancy", "of": {"defect": "Rh vacancy", "charge": 0}, "method": {"name": "r²SCAN supercell, relaxed in a fixed cell", "program": "our DFT code", "known_error": "In 25 pure metals the vacancy's energy was 0.3 eV from the measured one on average and up to 1.1 eV off, and five vacancies other than O's in compounds with a gap were 0.2 to 1.1 eV too low; no alloy or metallic compound was checked, and of magnetic compounds only two oxides, whose O vacancies were 0.3 and 0.9 eV too high."}, "notes": ["It is in a supercell of 72 atoms that repeats every 11.3 Å.", "In the compound the chemical potential of Rh is at most its element's, and wherever it is lower, the vacancy costs less by as much.", "Only the neutral defect was calculated, though in a crystal with a gap a charged one may cost less."], "caution": "The crystal's structure or ground state is in some doubt; see the notes after the results.", "values": {"formation_energy_with_its_atom_put_in_its_element_eV": 4.39, "the_same_with_no_atom_moved_eV": 4.66, "element_as": "fcc Rh (space group Fm-3m)", "change_of_net_moment_muB": null}, "structure": {"cell": {"a": 6.092, "b": 6.106, "c": 6.178, "beta": 114.17}, "sites": [["Rh", "4e", 0.2278, 0.0009, 0.2114], ["As", "4e", 0.1614, 0.1291, 0.8182], ["As", "4e", 0.3434, 0.6274, 0.1311]], "relaxed_in": "r²SCAN", "starting_structure": "a calculated one from the Materials Project"}, "ground_state": {"method": "r²SCAN", "program": "our DFT code", "energy_above_hull_meV_per_atom": 0, "magnetic_order": "none"}, "notes_on_the_results": {"notes": ["Relaxing moves the nearest atoms: 6 As by between 0.19 Å inwards and 0.04 Å outwards. The only distance that shortens by 0.4 Å or more, to under 3.6 Å, is As–As, from 3.19 to 2.75 Å.", "It has no moment in this cell, where both spins share an odd number of electrons equally, though a lone vacancy would have at least one unpaired. The crystal's gap in r²SCAN is 0.43 eV, and the vacancy leaves 3.0 empty states in it, about 0.2 eV above the valence band.", "A learned potential (PET-OMat) gave DFT its first guess, and found no other low minimum by pushing the atoms around this vacancy. Eight further starting structures for DFT had a new bond between two of the vacancy's anions, or one anion moved into the empty site. Those gave no clearly lower form. Also relaxed: the same site from a starting structure with an anion in the empty site, 0.58 eV higher (its largest move is As's 2.60 Å, its shortest new contact is As–As at 2.44 Å and its highest filled level lies about 0.2 eV above the valence band); the same site from a starting structure with an anion in the empty site, 1.04 eV higher (its largest move is As's 2.59 Å, its shortest new contact is As–As at 2.49 Å and its highest filled level lies about 0.3 eV above the valence band); the same site from a starting structure with an anion in the empty site, 1.12 eV higher (its largest move is As's 2.56 Å, its shortest new contact is As–As at 2.44 Å and its highest filled level lies about 0.1 eV above the valence band); the same site from a starting structure with an anion in the empty site, 1.24 eV higher.", "The remaining notes are on the crystal's structure and ground state.", "An estimate puts this formula's other structure higher. It rests on a stored DFT result in ABINIT's r²SCAN, shifted by a fit to the scale of our DFT code's r²SCAN. Only the shift depends on a structure that a learned potential relaxed.", "In r²SCAN, a gap as narrow as this crystal's is often half the real one, or less."]}, "run_times": {"this_property": ["The learned potential PET-OMat, relaxations of a supercell with a vacancy (71 atoms, 1 defect position): 41 s on 16 vCPUs (AMD EPYC).", "Our DFT code, r²SCAN relaxation in a fixed cell, 12 runs (8 k-points): from 74 s (71 atoms, 5 steps) to 4.1 min (71 atoms, spin-polarised, 4 steps) on 16 vCPUs, summing to 28 min.", "Our DFT code, r²SCAN single point, 20 runs (71 atoms): from 61 s to 4.3 min (both of those: 8 k-points, spin-polarised) on 16 vCPUs, summing to 48 min.", "Our DFT code, r²SCAN single point (12 atoms, 48 k-points): 19 s on 4 vCPUs (AMD EPYC 7R43).", "Together these used 21 vCPU-hours.", "Its runs, timed or not, include those on the perfect crystal, but not any shared ones behind its element's energy."]}}